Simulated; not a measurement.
{"formula": "Sc2Se3", "space_group": "Immm", "property": "phonon spectrum", "method": {"name": "harmonic phonons by finite displacements in r²SCAN", "program": "The DFT code for the forces and phonopy 4.13 for the interpolation, with our own scripts for the force constants and sums", "known_error": "In our tests of r²SCAN on insulators without moments, the highest optical frequency at Γ, without any longitudinal shift, was typically 1.3% from the measured one (91 crystals) and the entropy at 298 K 1.2% (62), with nine in ten within about 6 and 4%, but one soft polar mode was 30% too low."}, "notes": ["The force constants are from frozen waves at 5 distinct wavevectors, on a superlattice that is at least 7 Å across.", "The LO–TO splitting is from Born charges and ε∞ found by perturbation theory with r²SCAN.", "The optical frequencies at Γ are without the shift of the longitudinal modes.", "On a superlattice under 10 Å across the displacements may be off by 5% or more, since it has few of the long waves on which they rest.", "The sums over the modes are given whether or not the crystal survives to each temperature, and leave out anharmonicity and thermal expansion.", "An instability between the calculated wavevectors could be missed, as could a weak one to a uniform strain.", "The Debye temperature is that of a Debye spectrum with the same mean frequency, and can lie far from the usual one, which rests on the sound waves.", "The dispersion's lines are in the reciprocal axes of the conventional cell, and run from Γ up to the wave that doubles the primitive cell. A point with * is interpolated, which is least sure for the lowest branches, and can make a real mode imaginary. At ζ = 0 the longitudinal modes have their shift for that direction. On a superlattice under 10 Å across, a low mode with * can be off by half or more, as one was in our test of HfVGe.", "Wavevectors q are in the reciprocal axes of the conventional cell."], "caution": "The crystal's structure or ground state is in some doubt; see the notes after the results.", "structure": {"cell": {"a": 3.825, "b": 5.39, "c": 11.889}, "sites": [["Sc", "4i", 0, 0, 0.161], ["Se", "2b", 0, 0.5, 0.5], ["Se", "4j", 0.5, 0, 0.3193]], "relaxed_in": "r²SCAN", "starting_structure": "a calculated one from the Materials Project"}, "values": {"has_imaginary_modes": false, "highest_frequency_cm-1": 312, "optical_frequencies_at_gamma_cm-1": [78, 108, 117, 128, 144, 177, 187, 188, 202, 213, 219, 279], "highest_longitudinal_frequency_at_gamma_cm-1": 312, "frequencies_at_zone_boundary_cm-1": {"q = (0, 1/2, 1/2)": [43, 66, 80, 95, 116, 139, 155, 170, 183, 186, 191, 199, 236, 277, 299], "q = (0, 0, 1)": [46, 67, 71, 81, 86, 108, 115, 138, 172, 182, 189, 201, 213, 288, 294], "q = (1/2, 1/2, 0)": [60, 111, 114, 117, 132, 152, 161, 179, 183, 194, 200, 202, 204, 259, 299], "q = (1/2, 0, 1/2)": [62, 95, 99, 99, 114, 125, 133, 155, 184, 191, 197, 201, 204, 237, 276]}, "dispersion_cm-1": {"(ζ, 0, 0)": {"ζ = 0": [0, 0, 0, 78, 109, 117, 128, 144, 177, 188, 202, 213, 219, 279, 300], "ζ = 1/4*": [55, 57, 77, 109, 110, 124, 124, 148, 159, 201, 201, 209, 214, 244, 297], "ζ = 1/2*": [62, 95, 99, 104, 104, 126, 134, 157, 183, 190, 201, 202, 204, 233, 278], "ζ = 3/4*": [64, 69, 89, 93, 106, 111, 137, 167, 170, 200, 210, 214, 225, 245, 249], "ζ = 1": [46, 67, 71, 81, 86, 108, 115, 138, 172, 182, 189, 201, 213, 288, 294]}, "(0, ζ, 0)": {"ζ = 0": [0, 0, 0, 81, 109, 117, 128, 144, 177, 187, 188, 213, 219, 279, 312], "ζ = 1/4*": [25, 39, 62, 99, 105, 129, 142, 161, 180, 180, 188, 208, 234, 276, 305], "ζ = 1/2*": [55, 61, 66, 95, 122, 139, 157, 165, 183, 190, 192, 202, 237, 270, 302], "ζ = 3/4*": [64, 77, 79, 80, 105, 114, 138, 164, 175, 183, 190, 200, 210, 287, 298], "ζ = 1": [46, 67, 71, 81, 86, 108, 115, 138, 172, 182, 189, 201, 213, 288, 294]}, "(0, 0, ζ)": {"ζ = 0": [0, 0, 0, 78, 109, 117, 128, 144, 177, 187, 189, 202, 213, 279, 302], "ζ = 1/4*": [15, 21, 33, 77, 107, 117, 125, 143, 178, 185, 187, 202, 213, 281, 301], "ζ = 1/2*": [29, 41, 62, 74, 101, 116, 118, 141, 179, 180, 188, 201, 213, 284, 298], "ζ = 3/4*": [40, 59, 70, 81, 91, 111, 116, 139, 174, 181, 189, 201, 213, 287, 296], "ζ = 1": [46, 67, 71, 81, 86, 108, 115, 138, 172, 182, 189, 201, 213, 288, 294]}}, "density_of_states": {"bin_width_cm-1": 20, "percent_of_modes": [0, 1, 3, 8, 7, 13, 9, 9, 9, 12, 13, 3, 3, 4, 5, 0]}, "mean_frequency_cm-1": 161, "mean_frequency_by_element_cm-1": {"Sc": 195, "Se": 139}, "debye_temperature_of_the_mean_frequency_K": 310, "widest_gap_cm-1": 0, "zero_point_energy_meV_per_atom": 30.0, "vibrational_free_energy_meV_per_atom": {"50 K": 29, "100 K": 26, "200 K": 6, "298 K": -24, "600 K": -161, "1000 K": -402}, "vibrational_entropy_J_per_K_mol_atoms": {"50 K": 3.5, "100 K": 11.7, "200 K": 25.2, "298 K": 34.3, "600 K": 51.2, "1000 K": 63.8}, "isochoric_heat_capacity_J_per_K_mol_atoms": {"50 K": 7.4, "100 K": 16.2, "200 K": 22.0, "298 K": 23.6, "600 K": 24.6, "1000 K": 24.8}, "isochoric_specific_heat_at_298_K_J_per_g_K": 0.36, "mean_on_site_force_constant_N_per_m": {"Sc": 112, "Se": 104}, "rms_displacement_along_one_axis_at_298_K_Å": {"Sc": 0.092, "Se": 0.096}, "rms_displacement_along_one_axis_at_0_K_Å": {"Sc": 0.048, "Se": 0.043}, "rms_displacement_by_axis_at_298_K_Å": {"Sc": {"a": 0.085, "b": 0.092, "c": 0.099}, "Se": {"a": 0.084, "b": 0.109, "c": 0.095}}}, "ground_state": {"method": "r²SCAN", "program": "dft", "energy_above_hull_meV_per_atom": 27, "magnetic_order": "none"}, "notes_on_the_results": {"notes": ["The zone's boundary is listed only where a wave doubles the cell. The softest mode there has 85% of its kinetic energy on Se and 15% on Sc. Se moves furthest.", "The spectrum has no gap wider than 6 cm⁻¹.", "The remaining notes are on the crystal's structure and ground state.", "The crystal lies 27 meV per atom above another structure of this formula, one from the Materials Project in space group Fddd.", "At its size, the gap in r²SCAN is typically 20 to 40% too narrow, by our tests, and can be under half the real one."]}, "run_times": {"this_property": ["r²SCAN single point, 7 runs (5 atoms, 480 k-points): 16 to 39 s each on 4 vCPUs (AMD EPYC), summing to 4.0 min.", "r²SCAN single point, 20 runs (10 atoms, 240 k-points): 15 to 32 s each on 16 vCPUs, summing to 7.2 min.", "r²SCAN DFPT permittivity and Born charges with their ground state (5 atoms, 128 k-points, 432-point k-mesh for the density and further k-points of its own for the field's response): 79 s on 4 vCPUs (AMD EPYC).", "phonopy, phonon spectrum and thermal properties from given force constants (5 atoms): 3 s on 4 vCPUs (AMD EPYC).", "phonopy, phonon density of states from given force constants (5 atoms): 2 s on 4 vCPUs (AMD EPYC).", "phonopy, phonon dispersion from given force constants (5 atoms): 2 s on 4 vCPUs (AMD EPYC).", "Together these used 2.3 vCPU-hours."]}}